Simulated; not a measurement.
{"formula": "NiMn3(PO4)4", "space_group": "Pm", "property": "relaxed structure and formation energy", "method": {"name": "r²SCAN+U (U = 2.4 eV on Ni and 1.7 eV on Mn)", "program": "dft", "known_error": "On oxides and halides with a U in our tests, it missed measured formation enthalpies by 0.03 eV per atom and volumes by 1% on average. Its competing phases and elements may have used any of our builds. Put on one zero, their energies agreed within 0.13 meV per atom in nine of ten, but about one magnetic run in fifty ended in another state."}, "notes": ["A learned potential took the relaxation's first steps, and DFT finished it. No distortion of lower symmetry was looked for, except any that an order of spins or orbitals brings, so the crystal may be unstable against one.", "The hull is built from a list of measured and predicted phases of these elements, in the same method. Most of those were relaxed by a learned potential and then loosely by DFT, which in a few left the potential's cell as it was.", "The energies of the metals with a U, and of O₂, F₂ and Cl₂, each have a shift that is fitted to measured formation enthalpies.", "The states at the Fermi level are averaged over about 0.1 eV.", "A label such as Mn1 counts that element's sites, in the structure's order.", "The formation energy is relative to Ni's fitted energy, Mn's fitted energy, black P (measured enthalpies usually start from red P or else from white P, which lies higher) and O₂'s fitted energy.", "r²SCAN+U can choose the wrong magnetic order, or give one to a crystal that really has none."], "caution": "Some of these results are doubtful; see the notes after them.", "values": {"formation_energy_eV_per_atom": -2.196, "energy_above_hull_meV_per_atom": 40, "band_gap_eV": 0.0, "states_at_fermi_level_per_eV_per_atom": 0.13, "unenhanced_sommerfeld_coefficient_mJ_per_K2_per_mol_of_atoms": 0.31, "density_g_per_cm3": 3.78, "volume_Å3_per_atom": 11.05, "magnetic_order": "ferromagnetic", "kind_of_order_is_decided_in_this_method": false, "net_moment_μB_per_formula_unit": 13.0, "dimensions_of_bonding": 3, "is_polar": true, "nearest_neighbours_Å": {"P–O": 1.49, "Mn–O": 1.87, "Ni–O": 1.93}, "neighbours": {"Ni": "6 O at 1.93 to 2.17 Å [NiO₆ octahedron, uneven bonds, angles 68 to 111°]", "Mn1": "6 O at 1.87 to 2.20 Å [MnO₆ octahedron, uneven bonds, angles 66 to 118°]", "Mn2": "6 O (2 at 1.87, 2 at 1.99 and 2 at 2.09 Å) [MnO₆ octahedron, uneven bonds, angles 69 to 115°]", "Mn3": "6 O (4 at 1.88 to 1.98 and 2 at 2.24 Å) [MnO₆ octahedron, uneven bonds, angles 64 to 119°]", "P1, P2, P3 and P4": "4 O at 1.49 to 1.57 Å", "O1, O3, O5, O6, O7 and O8": "1 P at 1.53 to 1.54 Å and 1 Mn at 1.87 to 1.89 Å (P–O–Mn 128 to 137°)", "O2 and O4": "1 P at 1.49 to 1.50 Å and 1 Ni at 1.93 to 1.95 Å (P–O–Ni 129 to 137°)", "O9 and O11": "1 P at 1.56 to 1.57 Å, 1 Ni at 2.08 to 2.17 Å and 1 Mn at 1.99 to 2.09 Å", "O10": "1 P at 1.55 Å and 2 Mn at 1.99 and 2.24 Å", "O12": "1 P at 1.57 Å and 2 Mn at 1.98 and 2.20 Å"}, "shortest_distances_of_other_pairs_Å": {"Ni–Mn": 3.77, "Mn–Mn": 3.77}, "lowest_mixture_of_other_formulas": [{"formula": "MnPO4", "space_group": "P2_1/c", "share_of_atoms": 0.75, "formation_energy_eV_per_atom": -2.34, "structure_is_by_analogy": true}, {"formula": "Ni2P2O7", "space_group": "P2_1/c", "share_of_atoms": 0.229, "formation_energy_eV_per_atom": -2.1, "structure_is_from": "the Materials Project"}, {"formula": "O2", "share_of_atoms": 0.021}], "energy_above_that_mixture_meV_per_atom": 40}, "structure": {"cell": {"a": 4.743, "b": 5.794, "c": 9.65, "beta": 89.99}, "sites": [["Ni", "1a", 0.0228, 0, 0.0005], ["Mn", "1a", 0.3917, 0, 0.5123], ["Mn", "1b", 0.5234, 0.5, 0.9542], ["Mn", "1b", 0.8843, 0.5, 0.4501], ["P", "1a", 0.5621, 0, 0.8197], ["P", "1a", 0.8543, 0, 0.3222], ["P", "1b", 0.0774, 0.5, 0.1349], ["P", "1b", 0.354, 0.5, 0.6393], ["O", "1a", 0.171, 0, 0.3519], ["O", "1a", 0.2478, 0, 0.8341], ["O", "1a", 0.6374, 0, 0.6647], ["O", "1a", 0.7998, 0, 0.1697], ["O", "1b", 0.1192, 0.5, 0.2918], ["O", "1b", 0.2981, 0.5, 0.7951], ["O", "1b", 0.6715, 0.5, 0.6139], ["O", "1b", 0.7603, 0.5, 0.1085], ["O", "2c", 0.2356, 0.2967, 0.0634], ["O", "2c", 0.2044, 0.2944, 0.5671], ["O", "2c", 0.7114, 0.209, 0.8937], ["O", "2c", 0.7032, 0.2054, 0.3978]], "relaxed_in": "r²SCAN+U (U = 2.4 eV on Ni and 1.7 eV on Mn)", "before_relaxation": {"source": "a calculated one from the Materials Project", "space_group": "Pm", "cell": {"a": 4.833, "b": 5.918, "c": 9.831, "beta": 90.13}, "sites": [["Ni", "1a", 0, 0, 0], ["Mn", "1a", 0.404, 0, 0.5105], ["Mn", "1b", 0.5028, 0.5, 0.9542], ["Mn", "1b", 0.897, 0.5, 0.4499], ["P", "1a", 0.5376, 0, 0.8238], ["P", "1a", 0.8714, 0, 0.324], ["P", "1b", 0.0477, 0.5, 0.1322], ["P", "1b", 0.3725, 0.5, 0.6349], ["O", "1a", 0.1867, 0, 0.3466], ["O", "1a", 0.2262, 0, 0.8346], ["O", "1a", 0.6238, 0, 0.6722], ["O", "1a", 0.7998, 0, 0.1744], ["O", "1b", 0.1099, 0.5, 0.2859], ["O", "1b", 0.3006, 0.5, 0.7871], ["O", "1b", 0.6878, 0.5, 0.6159], ["O", "1b", 0.731, 0.5, 0.1138], ["O", "2c", 0.1988, 0.299, 0.0592], ["O", "2c", 0.2264, 0.2978, 0.5604], ["O", "2c", 0.6855, 0.2043, 0.899], ["O", "2c", 0.7251, 0.2017, 0.4013]]}}, "notes_on_the_results": {"notes": ["Through its 6 O, Ni shares an edge with 1 P, and corners with 4 Mn and 4 P. Through their 6 O, Mn1 and Mn3 each share an edge with 1 P, and corners with 4 Mn (Mn–O–Mn 129°) and 4 P. Through its 6 O, Mn2 shares an edge with 1 P, and corners with 4 Ni and 4 P. Through its 4 O, each P shares edges with 0 to 1 Ni and 0 to 1 Mn, and corners with 0 to 2 Ni and 2 to 4 Mn.", "No other structure of this formula was found to lie lower.", "The magnetic order is undecided, since the lowest states are too close to rank with confidence.", "Occupations of the d shells' natural orbitals, out of 1 for each spin, with U = 1.7 eV on Mn and 2.4 eV on Ni: Ni, majority 1.00 × 3, 0.98, 0.96 and minority 1.00 × 3, 0.15, 0.10; Mn1, majority 0.99 × 3, 0.93, 0.45 and minority 0.23, 0.13, 0.09, 0.07, 0.06; Mn2, majority 1.00, 0.99 × 2, 0.77, 0.45 and minority 0.25, 0.18, 0.10, 0.09, 0.08; Mn3, majority 0.99 × 3, 0.95, 0.45 and minority 0.23, 0.13, 0.08, 0.07, 0.06.", "The electrons with a U may settle in several states, and this is the lowest that a search found in this cell.", "The crystal comes out as a metal with its U, which suits insulators: a U favours moments, and an order of charges or orbitals that would open a gap can be missed."]}, "run_times": {"relaxation_and_ground_state": ["The learned potential PET-OMat, first guess at the structure, which DFT may not use (24 atoms): 10 s on 4 vCPUs (AMD EPYC).", "r²SCAN+U single point, 4 runs (24 atoms, spin-polarised): from 34 s (24 k-points, light settings) to 79 s (36 k-points) on 4 vCPUs (Intel Xeon), summing to 3.8 min.", "r²SCAN+U single point, 43 runs (spin-polarised): from 12 s (24 atoms, 90 k-points, light settings) to 3.2 min (48 atoms, 168 k-points) on 16 vCPUs, summing to 34 min.", "r²SCAN+U search for the lowest filling of the orbitals, 2 runs (24 atoms, 12 k-points, spin-polarised, light settings): 50 s to 5.1 min each on 4 vCPUs (Intel Xeon).", "r²SCAN+U relaxation, 3 runs (spin-polarised): from 2.7 min (24 atoms, 128 k-points, 8 steps) to 6.3 min (48 atoms, 84 k-points, 19 steps) on 16 vCPUs (Intel Xeon), summing to 12 min.", "r²SCAN+U single point with band energies, 2 runs (24 atoms, 336 k-points, spin-polarised): 2.6 min (bands at 258 k-points) and 3.0 min (bands at 10 k-points) on 16 vCPUs (Intel Xeon).", "Together these used 15 vCPU-hours."]}}